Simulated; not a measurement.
{"formula": "Ca2Pd3In", "space_group": "R-3m", "property": "relaxed structure and formation energy", "method": {"name": "r²SCAN", "program": "dft", "known_error": "On alloys and other crystals with few anions or none in our tests, it missed measured formation enthalpies by 0.05 eV per atom and volumes by 1.5% on average. Its competing phases and elements may have used any of our builds. Put on one zero, their energies agreed within 0.13 meV per atom in nine of ten, but about one magnetic run in fifty ended in another state."}, "notes": ["A learned potential took the relaxation's first steps, and DFT finished it. No distortion of lower symmetry was looked for, except any that an order of spins or orbitals brings, so the crystal may be unstable against one.", "The hull is built from a list of measured and predicted phases of these elements, in the same method. Most of those were relaxed by a learned potential and then loosely by DFT, which in a few left the potential's cell as it was.", "In our tests the cohesive energies of 22 transition metals missed by 0.4 eV per atom on average, and a compound carries its elements' errors in proportion.", "The states at the Fermi level are averaged over about 0.1 eV.", "The formation energy is relative to fcc Ca, fcc Pd (ferromagnetic in r²SCAN, unlike the real metal; the moments lower that metal by about 10 meV per Pd atom) and tetragonal In.", "Our list of phases has no other structure of this formula, so none was compared."], "values": {"formation_energy_eV_per_atom": -0.752, "energy_above_hull_meV_per_atom": 0, "cohesive_energy_eV_per_atom": 3.9, "band_gap_eV": 0.0, "states_at_fermi_level_per_eV_per_atom": 0.45, "unenhanced_sommerfeld_coefficient_mJ_per_K2_per_mol_of_atoms": 1.07, "density_g_per_cm3": 7.03, "volume_Å3_per_atom": 20.26, "magnetic_order": "none", "dimensions_of_bonding": 3, "is_polar": false, "nearest_neighbours_Å": {"Pd–In": 2.71, "Ca–Pd": 3.14}, "neighbours": {"Ca": "9 Pd (3 at 3.14 and 6 at 3.29 Å), 4 Ca (1 at 3.27 and 3 at 3.46 Å) and 3 In at 3.34 Å", "Pd": "2 In at 2.71 Å, 4 Pd at 2.86 Å and 6 Ca (2 at 3.14 and 4 at 3.29 Å) [icosahedron]", "In": "6 Pd at 2.71 Å and 6 Ca at 3.34 Å [icosahedron]"}, "lowest_mixture_of_other_formulas": [{"formula": "CaPd2", "space_group": "Fd-3m", "share_of_atoms": 0.5, "formation_energy_eV_per_atom": -0.716, "structure_is_from": "the Materials Project"}, {"formula": "CaPdIn", "space_group": "Pnma", "share_of_atoms": 0.5, "formation_energy_eV_per_atom": -0.771, "structure_is_from": "the Materials Project"}], "energy_above_that_mixture_meV_per_atom": -9}, "structure": {"cell": {"a": 5.712, "c": 12.905}, "sites": [["Ca", "6c", 0, 0, 0.3733], ["Pd", "9d", 0.5, 0, 0.5], ["In", "3a", 0, 0, 0]], "relaxed_in": "r²SCAN", "before_relaxation": {"source": "a calculated one from the Alexandria database", "space_group": "R-3m", "cell": {"a": 5.763, "c": 12.991}, "sites": [["Ca", "6c", 0, 0, 0.3732], ["Pd", "9d", 0.5, 0, 0.5], ["In", "3a", 0, 0, 0]]}}, "notes_on_the_results": {"notes": ["The relaxed crystal is itself among the listed phases, one from Alexandria.", "No lower state came from starting with parallel spins."]}, "run_times": {"relaxation_and_ground_state": ["The learned potential PET-MAD, first guess at the structure, which DFT may not use (6 atoms): 11 s on 4 vCPUs (AMD EPYC).", "r²SCAN single point, 5 runs (6 atoms): from 7 s (80 k-points, spin-polarised) to 16 s (9×9×9 k-mesh) on 4 vCPUs (AMD EPYC), summing to 56 s.", "r²SCAN relaxation (6 atoms, 7×7×7 k-mesh, 4 steps): 11 s on 4 vCPUs (AMD EPYC).", "r²SCAN single point with band energies (6 atoms, 432 k-points, bands at 189 k-points): 19 s on 4 vCPUs (AMD EPYC).", "Together these used 6.5 vCPU-minutes."]}}